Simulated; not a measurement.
{"formula": "HgIn2Te4", "space_group": "I-42m", "property": "the elastic constants, and the bulk, shear and Young's moduli, in a hybrid", "method": {"name": "small strains in a hybrid, starting from the crystal as relaxed in B3LYP", "program": "dft", "run_in": "B3LYP", "as_run": ["The DFT code strained the relaxed crystal in B3LYP. Its stresses are corrected for a coarse k-mesh by runs of r²SCAN."], "in_general": "The crystal is strained slightly along each independent direction, in the hybrid that relaxed it and its own magnetic order. Each cell's atoms are relaxed on a coarse k-mesh, and r²SCAN's change of stress on a fine one corrects for that, except in a magnetic or correlated insulator, or where a strain nearly closes r²SCAN's gap. The moduli are Hill's means at 0 K. The DFT code relaxes the crystal and each strained cell's atoms, and gives the stresses. Our own scripts combine them and fit the constants.", "caveats": ["Two orderings of Hg and In have been reported. This is the one in I-42m, and the one in I-4 is calculated apart."]}, "notes": ["The DFT code strained the relaxed crystal in B3LYP. Its stresses are corrected for a coarse k-mesh by runs of r²SCAN."], "structure": {"cell": {"a": 6.407, "c": 13.224}, "sites": [["Hg", "2a", 0, 0, 0], ["In", "4d", 0, 0.5, 0.25], ["Te", "8i", 0.2707, 0.2707, 0.1187]], "relaxed_in": "B3LYP", "starting_structure": "a guess, made by ordering Hg and In as in a defect stannite, in the cell of an entry of the Crystallography Open Database"}, "values": {"bulk_modulus_in_GPa": 21, "shear_modulus_in_GPa": 13, "Young's_modulus_in_GPa": 32}, "notes_on_the_results": {"notes": ["Elastic constants in GPa (atoms relaxed under strains of about 1%, x along a and y in the plane of a and b): C₁₁ = 33.5, C₁₂ = 19.6, C₁₃ = 13.8, C₃₃ = 30.9, C₄₄ = 15.1, C₆₆ = 22.2.", "A polycrystal, by Hill's mean: bulk modulus 21.2 GPa, shear modulus 12.8 GPa, Young's modulus 32.1 GPa, Poisson's ratio 0.25.", "Held at the hybrid's lattice and not its own, and with its atoms relaxed, r²SCAN gives a bulk modulus of 17.6 GPa and a shear modulus of 12.2 GPa."]}, "run_times": {"this_calculation": ["r²SCAN relaxation in a fixed cell for the elastic constants (7 atoms, 200 k-points, 3 steps): 84 s on 4 vCPUs (Intel Xeon).", "r²SCAN relaxation in a fixed cell for the elastic constants, 4 runs (7 atoms, 200 k-points): from 49 s (6 steps) to 76 s (5 steps) on 16 vCPUs, summing to 4.1 min.", "B3LYP relaxation in a fixed cell for the elastic constants, 4 runs (7 atoms, 32 k-points, 3 steps): 2.2 to 4.2 min each on 16 vCPUs, summing to 13 min.", "r²SCAN single point for the elastic constants, 8 runs (7 atoms): from 5 s (32 k-points) to 19 s (200 k-points) on 4 vCPUs (AMD EPYC), summing to 88 s.", "Together these used 4.8 vCPU-hours."]}}